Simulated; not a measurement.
{"formula": "Mn4NiPt5", "space_group": "Pmmm", "property": "plasma frequency and Fermi velocity", "method": {"name": "r²SCAN", "program": "The DFT code and BoltzTraP2 26.3.1", "known_error": "In our tests on 28 metals, its plasma frequencies missed the measured ones by 13% in the median and were mostly too high, most of all in the magnets Fe and FeSn, at 1.7 and 2.6 times the measured."}, "notes": ["BoltzTraP2 interpolated the bands from 2256 irreducible k-points. The sums over the Fermi surface are at 300 K, without spin–orbit coupling. The plasma frequency is Drude's, unscreened. All electrons are taken to have one mean free path λ, which isn't calculated. Correlations that make electrons heavier are left out.", "These are the figures of the magnetic order that is given, and can change much with that order.", "The remaining notes are on the crystal's structure and ground state.", "r²SCAN can give a metal moments that are too large, or that the real one lacks, and can choose the wrong order.", "r²SCAN's large moments on Mn made several metals' volumes over 5% too large in our tests."], "values": {"plasma_frequency_eV": 2.95, "rms_fermi_velocity_1e5_m_per_s": 3.2, "resistivity_times_mean_free_path_1e-16_ohm_m2": 21.5, "lowest_plasma_frequency_eV": 2.65, "highest_plasma_frequency_eV": 3.39, "resistivity_times_mean_free_path_along_best_axis_1e-16_ohm_m2": 17.6, "resistivity_times_mean_free_path_along_worst_axis_1e-16_ohm_m2": 32.8}, "structure": {"cell": {"a": 2.807, "b": 3.653, "c": 14.01}, "sites": [["Mn", "2q", 0, 0, 0.193], ["Mn", "2q", 0, 0, 0.3981], ["Ni", "1a", 0, 0, 0], ["Pt", "1h", 0.5, 0.5, 0.5], ["Pt", "2t", 0.5, 0.5, 0.0967], ["Pt", "2t", 0.5, 0.5, 0.2979]], "relaxed_in": "r²SCAN", "starting_structure": "a calculated one from the Alexandria database"}, "ground_state": {"method": "r²SCAN", "program": "dft", "energy_above_hull_meV_per_atom": 13, "magnetic_order": "antiferromagnetic"}, "notes_on_the_results": {"notes": ["The plasma frequency is 3.39 eV along a, 2.76 along b and 2.65 along c, with a root mean square of 2.95. On their own k-mesh, these sums have 0.47 states per eV and atom at the Fermi level.", "The resistivity times λ is 17.6 × 10⁻¹⁶ Ω m² along a, 19.2 along b and 32.8 along c, with a harmonic mean of 21.5."]}, "run_times": {"this_property": ["r²SCAN single point with band energies, 23 runs (20 atoms, 308 k-points, spin-polarised): from 45 s (bands at 185 k-points) to 5.2 min (bands at 160 k-points) on 16 vCPUs, summing to 45 min.", "BoltzTraP2, band interpolation and Boltzmann transport, 5 runs (20 atoms, 20 bands): from 3 s (68 irreducible k-points) to 38 s (2,256 irreducible k-points) on 4 vCPUs (AMD EPYC), summing to 63 s.", "Together these used 12 vCPU-hours."]}}